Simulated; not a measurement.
{"material": "amorphous SiO₂/largely crystalline HfO₂ with an oxide layer of 75% Ba and 25% V", "family": "dipole layers between amorphous silica and largely crystalline hafnia", "design": {"dopant": "V", "codopant": "Ba", "share": 75}, "added_cations_1e14_per_cm2": {"Ba": 5.44, "V": 1.81}, "method": "Learned potentials made this structure. NEP89 quenched the two films, and PET-MAD relaxed them, and then, with every mass set to 25 u, melted the middle of the stack at 5000 K, held it at 3200 K for 4.5 ps, cooled it to 1400 K in 9 ps and then to 100 K, and relaxed it. r²SCAN at 500 eV (PAW, Γ point, dipole correction) then relaxed it for up to 12 steps, towards 0.12 eV/Å. Atoms tagged 0 stayed where the potentials put them, and those tagged 2 moved as one body. The undoped stacks' and crystalline oxides' values were calculated beforehand in the DFT code, with the same PAW files. A threshold shift is the vacuum step of a blank, which is the same stack with a layer of HfO₂, less this stack's.", "check_against_measurements": "This method missed its check: for six elements, differences between mean shifts were 0.32 V off, where 0.25 was allowed and predicting no change gives 0.44. That supports a large change's direction, and not its size. The other quantities are unchecked. No measured shift was compared for Ba. No measured shift was compared for V.", "limits": "There is no silicon channel, gate metal or fixed charge, and the layer was put at the interface by hand. The potentials have no explicit long-range electrostatics. PET-MAD's energies favour large dipoles more than r²SCAN's do, so it probably exaggerates differences between layers. The slab's free faces can set its gap. The melt's height is fixed by an assumed volume for each oxide, which the added thickness mostly repeats.", "note": "This is one small glass. Its step scatters from glass to glass by 0.6 to 1.2 V, depending on the layer, so only the mean of many is a prediction. A state's shares are as the DFT code divides it among the atoms, and another division would give other shares.", "zero_of_the_shifts": "The blank only adds HfO₂ to HfO₂, which should shift nothing, yet its vacuum step lies 0.26 ± 0.05 V from that of the stack with no layer, for an unknown cause. So the zero of these shifts is unsure by about that much, and those from the blank were mostly more negative than the measured ones.", "threshold_shift_of_all_cells_V": {"mean": -1.229, "standard_error": 0.091, "cells": 128, "mean_from_the_stack_with_no_layer": -0.965}, "r2SCAN": {"vacuum_step_hafnia_less_silica_eV": 0.296, "slab_gap_eV": 2.239, "highest_filled_state_shares": {"Si": 0.05, "O": 0.93, "Hf": 0.0, "V": 0.0, "Ba": 0.02}, "lowest_empty_state_shares": {"Si": 0.01, "O": 0.27, "Hf": 0.03, "V": 0.69, "Ba": 0.0}, "threshold_shift_V": -0.692, "largest_force_left_eV_per_angstrom": 0.116, "dopants": {"Ba": {"effective_coordination_number": 5.54, "oxygen_bond_angstrom": 2.702, "share_of_its_oxygens_on_Si": 0.56, "share_of_its_oxygens_on_Hf": 0.52}, "V": {"effective_coordination_number": 3.81, "oxygen_bond_angstrom": 1.71, "share_of_its_oxygens_on_Si": 0.25, "share_of_its_oxygens_on_Hf": 0.62}}, "Si_O_Si_bridges": 42, "oxygens_on_one_Si": 12, "O_O_bonds": 0}, "structure_from_the_learned_potentials": {"cell_angstrom": [10.5, 10.5, 31.0], "elements": "Si O O Si Si Si Si O O Si Si O Si O O O O O O Si O O Si O O O O Si O Si O Si O O O O O O Si O O O Si O Si O Si Si O Si O Si Si O O Si O O O O O O O Si O Si O O O O O O O O O O Hf O O O O O O Hf Hf O Hf Hf Hf Hf O Hf O O Hf Hf Hf O O O O O O Hf Hf O O O O O O O Hf O O Hf O O O O O Hf O Hf O O O O O O O Hf O Hf O Hf Hf O O O Hf O Hf Hf O O V O O Ba O Ba O O O Ba V Ba O Ba O O Ba", "tags": "1110011111001010100011011001101010001010101110000111001010011011011101011112112112111111121112112111212211211121221112212111221212211211211122111111111111111111111", "positions_angstrom": [[9.819, 0.676, 13.728], [4.5, 4.528, 10.838], [3.008, 7.975, 11.609], [3.596, 3.694, 6.788], [5.059, 10.08, 8.608], [7.43, 5.736, 13.476], [3.037, 4.798, 14.769], [8.697, 0.009, 14.749], [8.626, 4.592, 13.264], [1.514, 7.284, 11.781], [6.963, 6.134, 8.375], [6.933, 4.547, 8.666], [9.831, 9.388, 11.068], [4.485, 0.013, 5.397], [4.888, 2.855, 12.873], [4.47, 0.942, 7.912], [9.132, 2.01, 12.962], [0.477, 1.61, 8.055], [4.698, 9.013, 7.46], [1.615, 8.083, 7.247], [1.68, 3.946, 14.778], [10.094, 5.702, 9.537], [4.222, 6.594, 6.741], [10.484, 3.836, 11.516], [7.922, 3.397, 11.019], [10.227, 4.294, 7.397], [6.672, 10.283, 8.774], [4.241, 9.025, 11.475], [1.947, 9.095, 20.054], [5.058, 1.201, 6.394], [7.536, 6.13, 15.03], [3.952, 9.093, 5.996], [10.051, 10.487, 9.901], [4.401, 7.62, 5.46], [2.312, 8.982, 6.037], [0.42, 6.954, 7.174], [3.457, 5.038, 13.21], [8.428, 6.353, 7.673], [4.25, 3.2, 9.85], [5.656, 6.439, 7.483], [0.416, 8.197, 10.947], [4.059, 3.789, 8.335], [4.745, 4.386, 12.442], [3.237, 2.158, 10.421], [7.173, 3.227, 9.559], [4.502, 2.638, 5.944], [7.608, 0.792, 7.875], [0.862, 3.185, 7.872], [8.03, 2.126, 8.747], [7.172, 7.746, 11.182], [10.038, 10.129, 12.495], [0.669, 4.786, 10.346], [9.959, 5.845, 7.913], [2.048, 3.235, 6.772], [8.26, 8.944, 10.973], [10.395, 0.1, 8.308], [6.938, 6.957, 9.79], [1.39, 3.783, 9.298], [3.802, 5.15, 6.139], [4.356, 9.682, 9.989], [4.057, 10.141, 12.61], [8.996, 0.065, 7.446], [1.645, 5.826, 11.066], [4.962, 2.654, 15.998], [0.916, 9.347, 8.047], [9.053, 3.455, 12.184], [5.78, 2.502, 9.919], [5.748, 8.365, 11.692], [6.688, 1.162, 6.559], [1.066, 7.212, 13.307], [2.917, 7.122, 7.655], [6.021, 5.227, 12.955], [7.84, 4.731, 17.314], [9.916, 8.036, 18.623], [9.388, 10.057, 20.775], [6.801, 0.284, 25.603], [8.544, 8.208, 19.951], [1.001, 6.453, 20.758], [8.731, 6.061, 23.962], [1.965, 6.871, 18.547], [2.768, 6.196, 15.562], [9.995, 4.02, 23.221], [9.154, 0.15, 17.554], [8.45, 4.232, 19.561], [2.825, 7.398, 20.504], [6.227, 6.134, 22.613], [3.646, 6.63, 17.353], [5.816, 6.301, 20.565], [0.205, 2.433, 22.135], [5.328, 5.861, 24.472], [9.26, 7.728, 21.83], [5.634, 2.281, 22.611], [9.066, 5.346, 20.954], [3.641, 9.452, 24.43], [8.386, 0.896, 19.627], [10.39, 5.942, 22.516], [7.667, 7.639, 23.256], [1.339, 3.78, 21.051], [6.697, 1.353, 20.619], [2.895, 8.618, 16.996], [6.713, 4.862, 25.446], [4.51, 10.476, 19.236], [0.433, 7.562, 23.726], [5.561, 9.903, 24.412], [6.802, 6.54, 17.029], [6.713, 8.251, 21.368], [7.475, 2.727, 23.513], [3.714, 7.762, 22.197], [4.313, 2.84, 21.207], [7.242, 9.7, 19.242], [2.053, 2.524, 23.347], [2.892, 4.682, 18.066], [2.805, 0.596, 23.175], [6.126, 7.931, 24.582], [2.806, 2.45, 19.104], [1.204, 8.825, 18.12], [3.788, 5.344, 20.632], [6.446, 0.316, 22.795], [4.687, 4.148, 23.449], [7.838, 8.455, 16.602], [3.574, 6.592, 24.974], [2.974, 4.105, 22.378], [4.581, 7.589, 19.506], [2.689, 0.626, 19.86], [8.61, 9.318, 23.874], [9.954, 0.852, 23.318], [9.275, 2.531, 20.565], [8.966, 2.448, 25.552], [7.332, 6.769, 19.098], [1.902, 5.687, 22.94], [4.521, 1.338, 23.999], [1.337, 4.965, 19.387], [9.304, 3.031, 15.841], [8.243, 0.976, 24.433], [3.974, 0.092, 21.656], [10.237, 9.413, 22.664], [8.367, 4.103, 24.647], [6.411, 4.374, 20.077], [1.446, 0.918, 21.462], [5.256, 7.526, 16.392], [2.524, 7.719, 23.73], [1.52, 9.651, 23.478], [4.418, 3.714, 19.144], [5.751, 10.047, 20.742], [4.152, 1.36, 15.521], [7.831, 6.91, 12.415], [7.893, 3.138, 16.642], [5.283, 5.503, 17.965], [0.718, 0.884, 14.441], [1.334, 2.295, 16.781], [10.239, 4.423, 18.459], [10.41, 5.833, 15.224], [1.438, 0.283, 18.276], [4.299, 4.058, 15.509], [6.59, 2.613, 15.522], [6.291, 0.986, 12.451], [9.081, 9.565, 16.287], [5.376, 10.027, 17.011], [5.183, 2.666, 17.614], [2.422, 9.029, 14.528], [0.099, 8.776, 16.123], [8.031, 2.363, 18.193], [2.399, 2.043, 12.678]]}, "structure_after_r2SCAN": {"cell_angstrom": [10.5, 10.5, 31.0], "elements": "Si O O Si Si Si Si O O Si Si O Si O O O O O O Si O O Si O O O O Si O Si O Si O O O O O O Si O O O Si O Si O Si Si O Si O Si Si O O Si O O O O O O O Si O Si O O O O O O O O O O Hf O O O O O O Hf Hf O Hf Hf Hf Hf O Hf O O Hf Hf Hf O O O O O O Hf Hf O O O O O O O Hf O O Hf O O O O O Hf O Hf O O O O O O O Hf O Hf O Hf Hf O O O Hf O Hf Hf O O V O O Ba O Ba O O O Ba V Ba O Ba O O Ba", "tags": "1110011111001010100011011001101010001010101110000111001010011011011101011112112112111111121112112111212211211121221112212111221212211211211122111111111111111111111", "positions_angstrom": [[9.825, 0.749, 13.636], [4.512, 4.624, 10.732], [3.037, 8.047, 11.624], [3.596, 3.694, 6.788], [5.059, 10.08, 8.608], [7.48, 5.835, 13.356], [3.023, 5.024, 14.604], [8.643, 0.146, 14.622], [8.636, 4.652, 13.204], [1.549, 7.325, 11.712], [6.963, 6.134, 8.375], [6.933, 4.547, 8.666], [9.864, 9.415, 11.033], [4.485, 0.013, 5.397], [4.912, 3.049, 12.813], [4.47, 0.942, 7.912], [9.16, 2.064, 12.846], [0.477, 1.61, 8.055], [4.698, 9.013, 7.46], [1.615, 8.083, 7.247], [1.693, 4.133, 14.597], [10.1, 5.715, 9.531], [4.222, 6.594, 6.741], [10.544, 3.923, 11.525], [7.977, 3.477, 10.962], [10.227, 4.294, 7.397], [6.672, 10.283, 8.774], [4.298, 9.07, 11.475], [1.89, 9.288, 19.851], [5.058, 1.201, 6.394], [7.53, 6.25, 14.899], [3.952, 9.093, 5.996], [10.082, 10.54, 9.896], [4.401, 7.62, 5.46], [2.312, 8.982, 6.037], [0.42, 6.954, 7.174], [3.511, 5.283, 13.073], [8.428, 6.353, 7.673], [4.27, 3.234, 9.851], [5.656, 6.439, 7.483], [0.464, 8.246, 10.868], [4.059, 3.789, 8.335], [4.77, 4.561, 12.332], [3.247, 2.218, 10.446], [7.183, 3.235, 9.554], [4.502, 2.638, 5.944], [7.608, 0.792, 7.875], [0.862, 3.185, 7.872], [8.03, 2.126, 8.747], [7.22, 7.808, 11.124], [10.073, 10.137, 12.468], [0.709, 4.829, 10.323], [9.959, 5.845, 7.913], [2.048, 3.235, 6.772], [8.3, 8.997, 10.872], [10.395, 0.1, 8.308], [6.942, 6.982, 9.764], [1.39, 3.783, 9.298], [3.802, 5.15, 6.139], [4.345, 9.69, 9.975], [4.137, 10.197, 12.601], [8.996, 0.065, 7.446], [1.716, 5.893, 10.955], [4.939, 2.864, 15.778], [0.916, 9.347, 8.047], [9.095, 3.53, 12.128], [5.793, 2.526, 9.947], [5.803, 8.407, 11.663], [6.688, 1.162, 6.559], [1.043, 7.222, 13.212], [2.917, 7.122, 7.655], [6.081, 5.391, 12.759], [7.792, 4.896, 17.159], [9.843, 8.242, 18.406], [9.333, 10.249, 20.551], [6.725, 0.491, 25.372], [8.474, 8.408, 19.736], [0.92, 6.635, 20.521], [8.655, 6.268, 23.732], [1.877, 7.054, 18.321], [2.736, 6.413, 15.393], [9.919, 4.227, 22.99], [9.161, 0.304, 17.4], [8.389, 4.406, 19.362], [2.74, 7.574, 20.296], [6.157, 6.328, 22.37], [3.62, 6.833, 17.203], [5.743, 6.491, 20.336], [0.136, 2.634, 21.928], [5.253, 6.068, 24.241], [9.185, 7.926, 21.609], [5.565, 2.502, 22.393], [8.974, 5.567, 20.712], [3.565, 9.659, 24.2], [8.322, 1.084, 19.426], [10.315, 6.144, 22.294], [7.592, 7.846, 23.026], [1.254, 3.985, 20.837], [6.635, 1.57, 20.401], [2.875, 8.816, 16.831], [6.637, 5.069, 25.215], [4.462, 10.702, 19.021], [0.357, 7.768, 23.496], [5.485, 10.11, 24.181], [6.746, 6.708, 16.838], [6.631, 8.455, 21.14], [7.399, 2.934, 23.282], [3.655, 7.936, 21.969], [4.234, 3.027, 20.989], [7.174, 9.906, 19.032], [1.977, 2.731, 23.116], [2.844, 4.878, 17.836], [2.729, 0.802, 22.944], [6.051, 8.138, 24.352], [2.732, 2.667, 18.905], [1.159, 9.015, 17.918], [3.707, 5.526, 20.397], [6.37, 0.523, 22.564], [4.611, 4.354, 23.218], [7.792, 8.617, 16.445], [3.498, 6.799, 24.744], [2.9, 4.304, 22.153], [4.475, 7.756, 19.246], [2.637, 0.823, 19.649], [8.534, 9.525, 23.643], [9.878, 1.059, 23.087], [9.202, 2.728, 20.347], [8.89, 2.655, 25.321], [7.25, 6.99, 18.881], [1.826, 5.894, 22.709], [4.445, 1.545, 23.768], [1.287, 5.142, 19.167], [9.28, 3.229, 15.664], [8.167, 1.183, 24.202], [3.904, 0.271, 21.436], [10.161, 9.613, 22.447], [8.291, 4.31, 24.417], [6.348, 4.56, 19.872], [1.382, 1.135, 21.231], [5.214, 7.693, 16.174], [2.448, 7.926, 23.499], [1.444, 9.858, 23.248], [4.366, 3.897, 18.928], [5.689, 10.264, 20.535], [4.145, 1.578, 15.25], [7.952, 6.998, 12.324], [7.856, 3.324, 16.442], [5.242, 5.67, 17.784], [0.7, 0.995, 14.375], [1.278, 2.504, 16.621], [10.196, 4.592, 18.236], [10.394, 5.978, 15.21], [1.44, 0.47, 18.04], [4.289, 4.291, 15.349], [6.563, 2.824, 15.29], [6.316, 1.131, 12.617], [9.053, 9.702, 16.153], [5.299, 10.201, 16.822], [5.138, 2.833, 17.393], [2.379, 9.099, 14.377], [0.073, 8.927, 15.938], [7.973, 2.502, 17.952], [2.478, 2.126, 12.737]]}, "run_times": ["melt and quench of 2 cells with the learned potential PET-MAD, 64 runs (163 atoms): 2,195 to 5,053 s each on 4 vCPUs (AMD EPYC, Intel Xeon).", "r²SCAN relaxation, 128 runs (163 atoms): 127 to 901 s each on 16 vCPUs (AMD EPYC, Intel Xeon).", "HSE06 single point, 4 runs (163 atoms): 440 to 866 s each on 16 vCPUs (AMD EPYC, Intel Xeon)."]}